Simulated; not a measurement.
{"formula": "GaAl3N4", "space_group": "Cm", "property": "point defect", "of": {"defect": "Mg on Al's site", "site": ["Al", "2a", 0.7503, 0, 0.0836]}, "method": {"name": "HSE06 supercell at one k-point, with the atoms held where r²SCAN left them after a search in PBEsol, and corrected for its size", "program": "VASP 6.6.1, with our DFT code for the band gap and the permittivities, and pydefect 0.10.1 for the correction", "known_error": "Only two deep acceptors' levels were checked, which were 0.06 and 0.13 eV deeper than measured; it binds localised holes less deeply than our study in r²SCAN, by up to 2 eV in the widest gaps."}, "notes": ["Charges from +1 to −1 were calculated, in a supercell of 64 atoms whose images lie 9.7 Å apart. There, at one mean-value k-point, away from Γ, VASP relaxed nine defect structures with PBEsol, and then, with r²SCAN, the best at each charge that the defect held. A relaxation stops, often at its first step in the second functional, once it is predicted to gain under 4 meV more in the first or 8 meV in the second, and that gain is counted. One that runs out of steps may have up to 50 meV left. The size correction (after Kumagai and Oba) uses a static permittivity of 8.1 to 9.4 by axis. Of three sites it is on the one that is lowest at a charge of −1, by 0.03 and 0.11 eV in PBEsol. Its other charges were started only there, and on another site its levels may differ.", "Only the nearest neighbours are listed, so longer bonds may be left out.", "The remaining notes are on the crystal's structure and ground state.", "The gap in r²SCAN is typically 20 to 30% too narrow, by our tests."], "caution": "Some of these results are doubtful; see the notes after them.", "structure": {"cell": {"a": 11.437, "b": 3.125, "c": 5.41, "beta": 118.23}, "sites": [["Ga", "2a", 0, 0, 0], ["Al", "2a", 0.2479, 0, 0.5825], ["Al", "2a", 0.4992, 0, 0.4999], ["Al", "2a", 0.7503, 0, 0.0836], ["N", "2a", 0.1937, 0, 0.1936], ["N", "2a", 0.4357, 0, 0.7633], ["N", "2a", 0.6886, 0, 0.6899], ["N", "2a", 0.9389, 0, 0.2791]], "relaxed_in": "r²SCAN", "starting_structure": "an ordered model of a disordered alloy, made by putting other elements into a structure from the Materials Project or the Crystallography Open Database and relaxing it with the learned potential PET-OMat"}, "values": {"host_band_gap_eV": 4.89, "stable_charges": [0, -1], "further_charges_may_be_stable": true, "transition_levels": [{"charges": "0/-1", "above_valence_band_eV": null, "below_conduction_band_eV": null}]}, "ground_state": {"method": "r²SCAN", "program": "our DFT code", "energy_above_hull_meV_per_atom": 5, "magnetic_order": "none"}, "notes_on_the_results": {"notes": ["VASP then ran HSE06 on two of the defect's structures and on the perfect cell, with the atoms held. Those are the states that were stable in r²SCAN or might become so, and the hybrid hasn't tested any other charge. The valence-band top is the perfect cell's highest level, moved by r²SCAN's step from its k-point to the true top, and the gap of 4.9 eV is HSE06's by our DFT code.", "As the Fermi level rises through the gap, the defect's charge goes from 0 to −1. (0/−1) isn't settled: at a charge of 0, the study in r²SCAN, with self-interaction taken out, traps its hole, and the hybrid binds it less than that study does, and by under 0.6 eV if at all, on a structure from that study. It isn't known whether the defect can turn positive.", "Counting from the valence-band top, the study from r²SCAN's energies, in the same gap, has (0/−1) at 0.86 eV. That study's energy at a charge of 0 isn't plain r²SCAN's, whose self-interaction tends to spread a carrier. The trapped hole's energy is taken from its orbital, as calculated in the same structure without that carrier.", "At a charge of −1, it has 4 N at 2.03 Å, where Al had 4 N at 1.90 Å.", "With self-interaction taken out, the study in r²SCAN traps a hole 0.86 eV from the valence-band top, at a charge of 0. Methods can differ by half an eV or more on such a carrier, even on one structure.", "These further numbers aren't settled. A state at a charge of 0 isn't counted, since a carrier is bound less than in r²SCAN with its self-interaction taken out. If it is counted, then by HSE06's own states, at 0 and −1, (0/−1) lies 0.54 eV above the valence-band top.", "No starting structure put a second hole into the first one's distortion, so a state with two may lie lower than any here, which would deepen its level or add one.", "HSE06 often makes so wide a gap too narrow, by a few tenths of an eV or, in the widest, by over 2 eV, so levels may lie further from one edge or both than is given, and one just inside the true gap may be missed.", "Another form of this crystal is 3 meV per atom lower, so this one may be unstable to a distortion that this supercell can't hold."]}, "run_times": {"this_property": ["Our DFT code, r²SCAN single point (8 atoms, 120 k-points): 4 s on 4 vCPUs (Intel Xeon 6975P-C).", "Our DFT code, HSE06 single point (8 atoms, 72 k-points): 10 s on 16 vCPUs (AMD EPYC).", "Our DFT code, r²SCAN single point with band energies (8 atoms, 243 k-points, bands at 4 k-points): 7 s on 4 vCPUs (AMD EPYC 9R45).", "Our DFT code, r²SCAN DFPT Γ-point phonons, permittivity and Born charges with their ground state (8 atoms, 120 k-points, further k-points of its own for the field's response): 43 s on 4 vCPUs (Intel Xeon Platinum 8488C).", "pydefect, finite-size charge corrections, 12 runs: 2 to 3 s each on 4 vCPUs, summing to 27 s.", "Its runs, timed or not, include those on the perfect crystal, and the semilocal search for the defect's structures."]}}